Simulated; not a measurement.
{"formula": "Ba2Ag4GaSn3", "space_group": "P-4m2", "property": "Mössbauer parameters", "of": {"nucleus": "119Sn"}, "method": {"name": "r²SCAN", "program": "dft", "known_error": "In our tests its isomer shifts missed 27 measured ones by 0.12 mm/s on average, and its splittings were typically a quarter off, and too large for tin(II)."}, "notes": ["The parameters are for atoms at rest. Velocities are for the γ ray of 23.87 keV. The splitting has the sign of eQVzz, for the excited level's tabulated quadrupole moment Q of −132 mb (Stone, IAEA, INDC(NDS)-0833, 2021). A site's number counts its element's sites in the structure's order.", "The isomer shift is against CaSnO₃ or SnO₂, from the density at the nucleus by a straight line that is fitted to the measured shifts of 27 sites. How well it ranks similar crystals hasn't been tested.", "Spin–orbit coupling is left out, which can move the gradients at and beside Sn. In our tests it moved some heavy elements' by next to nothing, and Bi's in Bi₂Se₃ by over half."], "values": {"sites": {"Sn1": {"isomer_shift_mm_per_s": 2.13, "quadrupole_splitting_mm_per_s": 1.07, "Vzz_1e21_V_per_m2": -13.0, "asymmetry": 0, "Vzz_axis": "along c"}, "Sn2": {"isomer_shift_mm_per_s": 2.0, "quadrupole_splitting_mm_per_s": -0.47, "Vzz_1e21_V_per_m2": 5.56, "asymmetry": 0.3, "Vzz_axis": "along c (towards a neighbouring Ag)"}}, "mean_isomer_shift_mm_per_s": 2.04}, "structure": {"cell": {"a": 4.78, "c": 11.408}, "sites": [["Ba", "2g", 0, 0.5, 0.2489], ["Ag", "1a", 0, 0, 0], ["Ag", "1b", 0.5, 0.5, 0], ["Ag", "2g", 0, 0.5, 0.6258], ["Ga", "1c", 0.5, 0.5, 0.5], ["Sn", "1d", 0, 0, 0.5], ["Sn", "2g", 0, 0.5, 0.8706]], "relaxed_in": "r²SCAN", "starting_structure": "a calculated one from the Alexandria database"}, "ground_state": {"method": "r²SCAN", "program": "dft", "energy_above_hull_meV_per_atom": 46, "magnetic_order": "none"}, "notes_on_the_results": {"notes": ["By Löwdin's projections, Sn1's valence shell holds 1.49 s and 2.85 p electrons, of which the p orbital along the axis of Vzz holds 1.09 electrons, and the two across it 0.88 each on average; Sn2's valence shell holds 1.50 s and 3.14 p electrons, of which the p orbital along the axis of Vzz holds 1.01 electrons, and the two across it 1.07 each on average. These counts move charge from anions to cations, so they compare only between sites with like neighbours, and to about 0.03 electron. In our tests such counts followed large changes of a gradient, but not always those of about 10%. In a few test crystals an s electron was worth about +3.6 mm/s of shift, and a p electron −0.4."]}, "run_times": {"this_property": ["r²SCAN single point with electric field gradients, 2 runs (10 atoms): 19 s (726 k-points) and 35 s (1,440 k-points) on 16 vCPUs (AMD EPYC).", "r²SCAN single point (10 atoms, 384 k-points): 56 s on 4 vCPUs (AMD EPYC).", "Together these used 18 vCPU-minutes."]}}